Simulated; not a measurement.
{"formula": "KOH", "space_group": "P2_1/c", "property": "quasiparticle band gap", "method": {"name": "G₀W₀ from r²SCAN, without phonons or spin–orbit coupling", "program": "dft", "known_error": "In our tests on 11 crystals to which it gave over 7 eV, G₀W₀ from r²SCAN missed the measured band gap by 0.45 eV on average and by up to 0.9, and was too wide in all five oxides and too narrow in three of four fluorides."}, "notes": ["Excitons absorb light below this gap: by some tens of meV in a covalent semiconductor, by up to several tenths of an eV in an oxide, and by 1 to 4 eV where molecular ions or separate groups, such as NO₂⁻ or VO₄³⁻, hold them.", "The DFT code gives the quasiparticle levels, and our own scripts extrapolate them in plane waves and k-points and interpolate them onto a denser mesh of k-points.", "Coordinates of k are in the reciprocal axes of the conventional cell."], "caution": "Some of these results are doubtful; see the notes after them.", "values": {"band_gap_eV": 7.17, "gap_type": "indirect, but nearly direct", "valence_top_at": "zone-boundary point k = (0.5, 0, 0)", "conduction_bottom_at": "Γ", "least_direct_gap_eV": 7.2, "least_direct_gap_at": "Γ", "numerical_error_eV": 0.09, "quasiparticle_weight_at_valence_top": 0.79, "quasiparticle_weight_at_conduction_bottom": 0.87, "gap_between_the_same_states_in_r²SCAN_eV": 4.56, "gap_between_the_same_states_with_bare_exchange_eV": 14.0}, "structure": {"cell": {"a": 5.607, "b": 3.966, "c": 7.843, "beta": 110.81}, "sites": [["K", "4e", 0.2202, 0.2486, 0.4307], ["O", "4e", 0.2889, 0.7309, 0.1992], ["H", "4e", 0.4319, 0.6128, 0.733]], "relaxed_in": "r²SCAN", "starting_structure": "a measured one, of the deuterated compound, from the Crystallography Open Database"}, "ground_state": {"method": "r²SCAN", "program": "dft", "energy_above_hull_meV_per_atom": 0, "band_gap_eV": 4.56, "magnetic_order": "none"}, "notes_on_the_results": {"notes": ["Other k-points, in another valley or along a flat band, lie so near an edge in energy that whether the gap is direct is too close to tell. Taken at face value, the valence band is 0.02 eV lower at a point near k = (0.3, 0, −0.04) than at the zone-boundary point k = (0.5, 0, 0).", "On 45 k-points, with the screening and the empty bands cut off at 100 eV, G₀W₀'s gap is an unconverged 6.62 eV. Extrapolating the mesh, from 16 and 45 points, changes that by −0.01 eV. Extrapolating the basis, by runs with harder PAW files and cutoffs of up to 260 eV on a coarser mesh, and by a remainder that is fitted to higher cutoffs in small cells, changes it by +0.56 eV. An edge lies between the mesh's points, where the correction is interpolated. The numerical error is about ±0.09 eV, mostly from the basis."]}, "run_times": {"this_property": ["G₀W₀@r²SCAN quasiparticle energies with their ground state, 5 runs (12 atoms): from 11 s (4 k-points, 402 bands, 100 eV screening cutoff) to 91 s (4 k-points, 1,584 bands, 260 eV screening cutoff) on 4 vCPUs (Intel Xeon), summing to 3.2 min.", "G₀W₀@r²SCAN quasiparticle energies with their ground state (12 atoms, 45 k-points, 402 bands, 100 eV screening cutoff): 15 s on 16 vCPUs (Intel Xeon).", "r²SCAN single point with band energies (12 atoms, 60 k-points, bands at 16 k-points): 8 s on 4 vCPUs (Intel Xeon).", "Together these used 17 vCPU-minutes."]}}